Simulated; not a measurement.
{"formula": "Na4LiFeF8", "space_group": "Cmmm", "property": "band gap", "method": {"name": "HSE06, without phonons or spin–orbit coupling", "program": "dft", "known_error": "In our tests on 44 magnetic insulators of 3d metals, HSE06 missed the measured gap, mostly an edge of absorption, by 0.7 eV on average, and was usually too wide."}, "notes": ["The least direct gap is taken within one spin.", "Excitations within a partly filled d shell can absorb light far below this gap.", "Coordinates of k are in the reciprocal axes of the conventional cell.", "The remaining notes are on the crystal's structure and ground state.", "r²SCAN+U can choose the wrong magnetic order, or give one to a crystal that really has none."], "caution": "The crystal's structure or ground state is in some doubt; see the notes after the results.", "structure": {"cell": {"a": 6.54, "b": 9.032, "c": 6.344}, "sites": [["Na", "8m", 0.25, 0.25, 0.2373], ["Li", "2a", 0, 0, 0], ["Fe", "2d", 0, 0, 0.5], ["F", "4i", 0, 0.2117, 0], ["F", "4j", 0, 0.2172, 0.5], ["F", "8o", 0.2015, 0, 0.2764]], "relaxed_in": "r²SCAN+U (U = 2.5 eV on Fe)", "starting_structure": "a calculated one, made by putting other elements into a structure from the Materials Project or the Crystallography Open Database and relaxing it with the learned potential PET-OMat"}, "values": {"band_gap_eV": 5.11, "gap_type": "between opposite spins", "valence_top_at": "Γ", "conduction_bottom_at": "zone-boundary point k = (0.5, 0.5, 0)", "least_direct_gap_eV": 5.94, "least_direct_gap_at": "zone-boundary point k = (0, 0, 0.5)", "sizes_of_the_largest_moments_within_atomic_spheres_μB": {"Fe": 4.11}}, "ground_state": {"method": "r²SCAN+U", "program": "dft", "energy_above_hull_meV_per_atom": 43, "band_gap_eV": 3.77, "magnetic_order": "ferromagnetic", "kind_of_order_is_decided_in_this_method": false}, "notes_on_the_results": {"notes": ["The valence top is in the majority spin, and the conduction bottom in the other.", "The remaining notes are on the crystal's structure and ground state.", "The magnetic order is undecided, since the lowest states are too close to rank with confidence.", "The gap depends on the order: in r²SCAN+U and on the same k-points, another state, with opposed spins and no net moment, has a gap that is 0.07 eV wider."]}, "run_times": {"this_property": ["HSE06 single point with band energies (14 atoms, 36 k-points, bands at 4 k-points, spin-polarised): 26 s on 16 vCPUs (Intel Xeon)."]}}